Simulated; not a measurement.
{"fragment": "SiHCl2", "formula": "SiHCl2", "covered_by": "Si*, 21 in the cell, or 16.9 a nm²", "face": "tetragonal MoSi₂(112)", "about": "Part of a network of reactions for the thermal atomic layer deposition of MoSi2 on itself. The slab was cut from the crystal at rev-vdW-DF2's lattice (a = 3.215, c = 7.867 Å), and is 8.3 Å thick, with its lowest 57% of atoms held and Si outermost. In rev-vdW-DF2 it had the lowest surface energy of 19 endings of 9 low-index faces that aren't polar, each in its smallest cell, at chemical potentials midway between those of the film's equilibria with its two neighbouring solids. In rev-vdW-DF2's tests of this slab with Cl, CO and an adatom, a finer k-mesh than the energies' moved an energy of adsorption by up to 0.02 eV (1.8%), a wider cell (where the site was the same) by 0.03 eV (2.3%), and more held layers by 0.09 eV (7.4%), where the percentages are of those energies' mean size. Its outer atoms shift off their symmetric places, in patterns that lie within 0.02 eV a cell of one another. The film is taken to be this form of the crystal, though it may grow in another, or be amorphous.", "method": "Plane-wave PAW DFT in our DFT code. rev-vdW-DF2 made the structures and vibrations, from starts that learned potentials proposed, and r²SCAN+rVV10, optB88-vdW and RPBE are single points on those structures. optB88-vdW is close kin to rev-vdW-DF2, so their agreement shows little. RPBE has no dispersion, so it binds large fragments too weakly, to the slab and to each other. A star marks what is adsorbed. Energies are electronic, with no zero-point energy unless they say so. PET-MAD ran with D3 dispersion. The slab is Mo24Si60, with its lowest 48 atoms held, in a cell of 1.24 nm² by 27.5 Å, with a dipole correction. Its k-mesh is 2×2 shifted for structures and 3×3 for energies, which are extrapolated from a Gaussian smearing of 0.2 eV. Each energy had a search for lower electronic states. rev-vdW-DF2's also tested for a magnet, and the other methods have spin only where it found one. In a bond or a structure the slab's atoms are marked (s) and the layer's (l), and z is from the slab's highest atom under the layer alone. Atoms count as bonded within 1.22 times the sum of their covalent radii plus 0.1 Å, and hollows of different stacking aren't told apart. Wavenumbers are with the slab held still, so by the reduced mass the stretch of a bond to one of its atoms is too low, by up to about half where that atom is much the lighter. The layer is held still too, so the stretch of a heavy atom's bond to one of its light atoms can be several times too low. The layer serves as the surface. Its atoms stay near their places in the lowest arrangement found in which all touch the slab, and none of the slab's moves by over about 1.8 Å. Each energy is taken against that layer alone. Whatever the equation names is added to the whole layer. Whether such a layer would form, or last at a process's temperature, isn't tested here.", "the_layer_alone_in_rev-vdW-DF2": {"copies_by_their_bonds": {"Si to 1 Si": 10, "Si to 1 Mo and 2 Si": 5, "Si to 1 Mo and 3 Si": 2, "no bond to the slab": 2, "Si to 1 Mo and 1 Si": 1, "Si to 1 Mo and 4 Si": 1}, "contacts_of_bonding_length_between_copies": {"Si–Si": 33}, "it_rebuilds_the_face": "It moves atoms of the slab by up to about 1.6 Å."}, "known_errors": ["Against 9 binding energies of H, O and small molecules on Ru, Rh and Ir, derived from measurements, the mean absolute error was 0.33 eV (29% of the mean size) in rev-vdW-DF2, 0.49 (43%) in r²SCAN+rVV10, 0.33 (29%) in optB88-vdW and 0.29 (25%) in RPBE. In rev-vdW-DF2, all of them were too strong. RPBE's error is mostly that of NH₃ and two alkanes, which it binds too weakly or not at all. In rev-vdW-DF2, 7 differences between them of over 0.2 eV (0.61 on average) were 25% off, and 100% had the right sign. So rev-vdW-DF2 missed our pass mark (0.2 eV and 25%, with differences under 50% off and 85% right in sign). Trends between faces are barely tested. No measured case had a halogen, a precursor or a large ligand, or was on Mo or a compound.", "That check is of clean faces. Among spectators only two values were checked, water's binding among O on Ru and CO's barrier to burning among O on Rh (with 0.44 of a layer, against the measured 0.5), and the mean absolute error was 0.18 eV (20% of the mean size) in rev-vdW-DF2, 0.33 (37%) in r²SCAN+rVV10, 0.18 (21%) in optB88-vdW and 0.27 (30%) in RPBE. These are too few for a pass.", "A lower arrangement may exist. A fragment that is no step's reactant has seldom had such a start.", "Of 161 random states and tops on covered faces, a search twice as long from another seed found one lower by over 0.1 eV for 29 (18%), by 1.12 eV at most, and only a higher one for 25. It found one for 1 of the 2 that had none.", "In 14 random cases with no spin in the narrower cells, VASP's r²SCAN+rVV10 gave the saddles' heights over their two ends within 0.008 eV of this program's on average (1.0% of their mean size), and 0.04 eV at worst."], "search": "The learned potential PET-MAD relaxed 112 starts, and then 64 changes to the lowest. Another learned potential relaxed the lowest again, with more starts. DFT relaxed 4 of the proposed structures.", "reaction": "2 HCl(g) + SiH4(g) → SiHCl2* + 2.5 H2(g)", "its_energy_eV": {"covered": {"rev-vdW-DF2": -2.61, "r²SCAN+rVV10": -2.79, "optB88-vdW": -2.71, "RPBE": -1.76, "range": "1.03 eV, 42% of their mean size (0.18 eV without RPBE)", "signs": "agree"}, "clean": {"rev-vdW-DF2": -2.61, "r²SCAN+rVV10": -2.74, "optB88-vdW": -2.72, "RPBE": -1.91}}, "rise_from_the_clean_face_eV": {"rev-vdW-DF2": 0.01, "r²SCAN+rVV10": -0.04, "optB88-vdW": 0.02, "RPBE": 0.15, "range": "0.19 eV, of values near zero (0.06 eV without RPBE)", "signs": "differ, but only by RPBE's"}, "in_rev-vdW-DF2": {"bonded": "Si to 1 Si", "bonded_on_the_clean_face": "Si to 1 Si", "bonds_to_the_slab_Å": {"Si2–Si(l)": [2.35]}, "own_bonds_Å": {"Cl1–Si2": 2.09, "Si2–H3": 1.49, "Si2–Cl4": 2.08}, "bader_charge_e": -0.21, "bader_charges_e": {"Cl1": -0.75, "Si2": 1.9, "H3": -0.62, "Cl4": -0.74}, "work_function_eV": {"the_layer_alone": 4.61, "with_it": 4.69}, "wavenumbers_cm-1": "18 40 41 100 113 186 289 477 516 701 726 2149", "structure_Å": "Cl1 0.00 0.00 4.16; Si2 0.07 -2.07 3.93; H3 -1.30 -2.58 4.26; Cl4 1.36 -2.81 5.39; Si(l) 1.00 -2.72 1.88"}, "doubts": ["Some of these results are doubtful; see the notes after them."], "notes_on_the_results": {"doubts": ["SiHCl2* moves distant atoms of the slab or the layer by up to 1.16 Å, so its energy may include a change of the face itself.", "In rev-vdW-DF2 1 of 5 starts of SiHCl2* on the clean face didn't stay as they were. The lowest of those became SiHCl* + Cl*, 0.03 eV below the given state, which may be short-lived."]}, "run_times": ["a search for a fragment's layers with the learned potential PET-MAD (113 atoms): 2,237 s on 16 vCPUs (AMD EPYC).", "anneals by molecular dynamics, and relaxations with a learned potential, and not DFT (105 atoms): 147 s on one shared H100.", "relaxations with a learned potential, and not DFT, 2 runs (105 to 109 atoms): 1 to 22 s each on one shared H100.", "rev-vdW-DF2 relaxation of a slab in our DFT code, 9 runs (105 to 109 atoms): 83 to 232 s each on 16 vCPUs (AMD EPYC, Intel Xeon).", "rev-vdW-DF2 single point on a slab in our DFT code, with a search for lower electronic states, 6 runs (105 to 109 atoms): 18 to 362 s each on 16 vCPUs (AMD EPYC, Intel Xeon).", "a search for a fragment's poses with the learned potential PET-MAD (109 atoms): 606 s on 16 vCPUs (AMD EPYC).", "r²SCAN+rVV10 single point on a slab in our DFT code, with a search for lower electronic states, 3 runs (105 to 109 atoms): 179 to 565 s each on 16 vCPUs (AMD EPYC, Intel Xeon).", "optB88-vdW single point on a slab in our DFT code, with a search for lower electronic states, 3 runs (105 to 109 atoms): 37 to 95 s each on 16 vCPUs (AMD EPYC, Intel Xeon).", "RPBE single point on a slab in our DFT code, with a search for lower electronic states, 3 runs (105 to 109 atoms): 45 to 81 s each on 16 vCPUs (AMD EPYC, Intel Xeon).", "rev-vdW-DF2 force constants of an adsorbate by finite differences in our DFT code (109 atoms): 318 s on 16 vCPUs (AMD EPYC)."]}